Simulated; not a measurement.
{"formula": "AlP", "space_group": "F-43m", "property": "large polarons", "method": {"name": "r²SCAN, by Fröhlich's model and Feynman's solution of it, from the band masses, the Born charges and the vibrations at Γ", "program": "dft", "known_error": "In our tests on six simple semiconductors and halides, the electrons' coupling lay within 20% of the value that follows from measurements in five (listed by Devreese, arXiv:cond-mat/0004497) and was half of it in CuCl (whose measured phonon we took from memory), and holes, edges of d or f bands and compounds of Pb, Bi or Po weren't tested."}, "notes": ["Masses are in electron masses, at the polar phonons' energy from each band edge, and α is the Fröhlich coupling. The model leaves out short-range forces, which can trap a carrier whatever its α.", "The remaining notes are on the crystal's structure and ground state.", "The gap in r²SCAN is typically 20 to 30% too narrow, by our tests."], "structure": {"cell": {"a": 5.479}, "sites": [["Al", "4a", 0, 0, 0], ["P", "4c", 0.25, 0.25, 0.25]], "relaxed_in": "r²SCAN", "starting_structure": "a measured one from the Crystallography Open Database"}, "values": {"electron_frohlich_coupling": 0.273, "electron_polaron_binding_meV": 17, "electron_polaron_mass_m_e": 0.35, "hole_frohlich_coupling": 0.395, "hole_polaron_binding_meV": 25, "hole_polaron_mass_m_e": 0.71, "mean_longitudinal_polar_phonon_meV": 62}, "ground_state": {"method": "r²SCAN", "program": "dft", "energy_above_hull_meV_per_atom": 0, "magnetic_order": "none"}, "notes_on_the_results": {"notes": ["ε∞ is 7.33 and ε₀ is 9.49, and 1/ε∞ − 1/ε₀, as a mean over directions, is 0.0312. The longitudinal polar modes that screen most lie at about 62 meV.", "Electrons, at X: the conductivity mass is 0.33, and α uses ⟨√m⟩² = 0.35. Summed over the polar modes, α is 0.27, and with a mean phonon of 62 meV the length √(ħ/2mω) is 13.2 Å. The polaron is bound by 17.0 meV, and its mass is 0.35.", "Holes, at Γ: the conductivity mass is 0.66, and α uses ⟨√m⟩² = 0.73, over 3 bands. Summed over the polar modes, α is 0.40, and with a mean phonon of 62 meV the length √(ħ/2mω) is 9.2 Å. The polaron is bound by 24.6 meV, and its mass is 0.71. With the band's anisotropy, the coupling is taken to add to the polaron's mass as α = 0.45 would in a round band. By direction and band, the masses run from about 0.15 to 3.9 or more, so one mass stands for them only roughly."]}, "run_times": {"this_property": ["r²SCAN DFPT Γ-point phonons, permittivity and Born charges with their ground state (2 atoms, 6×6×6 k-mesh, 6×6×6 k-mesh for the field's response in a reduced basis): 18 s on 4 vCPUs (Intel Xeon).", "r²SCAN single point with band energies, 2 runs (2 atoms, 6×6×6 k-mesh): 2 s (bands at 56 k-points) and 2 s (bands at 49 k-points) on 4 vCPUs (AMD EPYC).", "Together these used 88 vCPU-seconds."]}}